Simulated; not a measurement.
{"material": "amorphous SiO₂/largely crystalline HfO₂ with an oxide layer of 75% Ce and 25% Tc", "family": "dipole layers between amorphous silica and largely crystalline hafnia", "design": {"dopant": "Ce", "codopant": "Tc", "share": 25}, "added_cations_1e14_per_cm2": {"Ce": 5.44, "Tc": 1.81}, "method": "Learned potentials made this structure. NEP89 quenched the two films, and PET-MAD relaxed them, and then, with every mass set to 25 u, melted the middle of the stack at 5000 K, held it at 3200 K for 4.5 ps, cooled it to 1400 K in 9 ps and then to 100 K, and relaxed it. r²SCAN at 500 eV (PAW, Γ point, dipole correction) then relaxed it for up to 12 steps, towards 0.12 eV/Å. Atoms tagged 0 stayed where the potentials put them, and those tagged 2 moved as one body. The undoped stacks' and crystalline oxides' values were calculated beforehand in the DFT code, with the same PAW files. A threshold shift is the vacuum step of a blank, which is the same stack with a layer of HfO₂, less this stack's. In trials with Tc alone, no chain of bonds joined the silica to the hafnia in 8 of 11 cells. The shift of such a cell is that of two separate faces with the oxide between them, and not of a bonded gate stack.", "check_against_measurements": "This method missed its check: for six elements, differences between mean shifts were 0.32 V off, where 0.25 was allowed and predicting no change gives 0.44. That supports a large change's direction, and not its size. The other quantities are unchecked. No measured shift was compared for Ce. No measured shift was compared for Tc.", "limits": "There is no silicon channel, gate metal or fixed charge, and the layer was put at the interface by hand. The potentials have no explicit long-range electrostatics. PET-MAD's energies favour large dipoles more than r²SCAN's do, so it probably exaggerates differences between layers. The slab's free faces can set its gap. The melt's height is fixed by an assumed volume for each oxide, which the added thickness mostly repeats.", "note": "This is one small glass. Its step scatters from glass to glass by 0.6 to 1.2 V, depending on the layer, so only the mean of many is a prediction. A state's shares are as the DFT code divides it among the atoms, and another division would give other shares.", "zero_of_the_shifts": "The blank only adds HfO₂ to HfO₂, which should shift nothing, yet its vacuum step lies 0.26 ± 0.05 V from that of the stack with no layer, for an unknown cause. So the zero of these shifts is unsure by about that much, and those from the blank were mostly more negative than the measured ones.", "threshold_shift_of_all_cells_V": {"mean": -0.52, "standard_error": 0.061, "cells": 114, "mean_from_the_stack_with_no_layer": -0.253}, "r2SCAN": {"vacuum_step_hafnia_less_silica_eV": -1.334, "slab_gap_eV": 0.922, "highest_filled_state_shares": {"O": 0.9, "Si": 0.0, "Hf": 0.04, "Tc": 0.0, "Ce": 0.05}, "lowest_empty_state_shares": {"O": 0.32, "Si": 0.0, "Hf": 0.01, "Tc": 0.32, "Ce": 0.34}, "threshold_shift_V": 0.567, "largest_force_left_eV_per_angstrom": 0.102, "dopants": {"Ce": {"effective_coordination_number": 5.01, "oxygen_bond_angstrom": 2.227, "share_of_its_oxygens_on_Si": 0.62, "share_of_its_oxygens_on_Hf": 0.41}, "Tc": {"effective_coordination_number": 4.21, "oxygen_bond_angstrom": 1.746, "share_of_its_oxygens_on_Si": 0.11, "share_of_its_oxygens_on_Hf": 0.44}}, "Si_O_Si_bridges": 36, "oxygens_on_one_Si": 24, "O_O_bonds": 0}, "structure_from_the_learned_potentials": {"cell_angstrom": [10.5, 10.5, 30.0], "elements": "O Si Si O O Si Si O O Si O O O O O O Si Si O O O O O Si O O O O O Si O O Si Si Si O O O O O Si O Si O O Si O Si O O O O O O Si Si Si O Si O Si O O O O O Si Si Si O O O O O Hf O O O O O Hf O Hf O Hf O O O O Hf O O O O O Hf O Hf Hf O Hf O O Hf Hf O O O O Hf O O Hf O O Hf Hf O Hf Hf O Hf Hf O O O Hf O O O O Hf O Hf O O Hf Hf O O O O O O O Tc O O O Ce O Ce Ce O O O Ce Tc O Ce O O O O O O O O Ce O O", "tags": "100010010110110111110011000011111010011100101100100110011100101100100111222212212121221211222221122221211212112212211212111111212112211222111111111111111111111111111111111", "positions_angstrom": [[10.098, 8.655, 17.054], [0.858, 0.258, 6.404], [0.683, 7.931, 6.056], [0.767, 7.976, 7.686], [9.477, 1.948, 13.067], [5.648, 7.048, 6.311], [1.409, 3.101, 6.469], [6.607, 5.893, 14.245], [6.904, 7.275, 5.258], [3.502, 1.16, 11.368], [10.166, 9.995, 12.313], [8.52, 2.298, 7.931], [4.324, 2.047, 12.478], [4.58, 0.089, 10.798], [2.857, 6.079, 7.776], [2.902, 1.886, 10.079], [2.28, 8.008, 11.064], [6.123, 0.055, 10.394], [1.061, 0.322, 16.374], [2.13, 9.03, 9.826], [10.346, 3.455, 6.211], [1.143, 9.414, 5.522], [2.618, 6.719, 19.793], [7.38, 8.609, 12.295], [4.306, 6.373, 5.655], [8.108, 4.556, 6.71], [7.948, 8.412, 7.343], [8.141, 2.042, 5.458], [2.902, 8.529, 12.437], [7.647, 2.616, 9.319], [7.286, 3.06, 13.337], [0.951, 5.896, 9.361], [8.632, 3.157, 12.388], [8.178, 8.204, 5.722], [5.533, 6.899, 13.619], [1.36, 10.481, 7.927], [1.685, 6.778, 5.528], [0.691, 3.495, 10.489], [6.36, 9.364, 9.336], [0.833, 8.975, 14.641], [8.206, 0.493, 6.012], [6.148, 6.028, 7.459], [4.297, 1.779, 14.096], [6.993, 0.261, 7.107], [5.296, 0.481, 14.413], [10.031, 8.812, 11.276], [1.627, 2.932, 8.056], [8.802, 3.104, 6.535], [10.074, 9.281, 9.705], [5.395, 8.51, 7.04], [6.852, 3.969, 8.961], [8.448, 2.958, 10.727], [3.098, 4.338, 9.7], [9.749, 0.4, 6.526], [2.838, 5.842, 6.182], [2.001, 3.134, 9.619], [0.042, 9.657, 15.906], [1.364, 5.969, 15.086], [6.639, 9.308, 7.775], [1.596, 1.596, 5.836], [8.199, 2.986, 17.248], [2.412, 4.269, 5.896], [3.141, 6.786, 10.455], [6.654, 1.418, 9.731], [9.667, 7.594, 5.533], [8.064, 9.692, 5.017], [2.567, 5.793, 9.315], [0.899, 9.18, 8.777], [7.376, 5.182, 8.027], [6.134, 7.575, 12.258], [7.009, 10.124, 11.696], [8.481, 5.878, 8.986], [4.618, 6.494, 23.172], [4.288, 8.243, 24.982], [3.14, 9.994, 24.556], [7.097, 4.744, 24.936], [0.581, 3.33, 15.465], [9.542, 8.247, 24.98], [7.14, 9.997, 22.977], [2.994, 1.987, 18.142], [0.476, 1.244, 23.45], [2.787, 1.543, 14.593], [5.733, 4.743, 23.458], [7.318, 2.232, 16.077], [3.143, 2.993, 24.554], [1.845, 4.749, 24.933], [9.105, 10.252, 19.413], [7.146, 6.488, 22.975], [5.191, 8.208, 14.618], [7.626, 10.402, 20.851], [4.616, 2.994, 23.163], [4.614, 9.997, 23.172], [9.867, 6.497, 23.167], [1.844, 1.244, 24.922], [9.541, 4.749, 24.983], [6.725, 3.094, 20.673], [0.98, 3.246, 19.607], [8.396, 6.494, 24.56], [5.731, 1.246, 23.461], [9.539, 1.24, 24.978], [8.394, 2.995, 24.565], [8.196, 8.229, 20.777], [1.89, 2.998, 22.97], [10.2, 1.6, 19.522], [5.028, 8.538, 19.336], [7.146, 2.994, 22.978], [4.931, 3.021, 19.622], [9.866, 2.998, 23.174], [8.461, 1.869, 20.595], [2.618, 0.119, 17.578], [9.86, 9.994, 23.162], [7.1, 8.244, 24.928], [6.894, 5.534, 18.286], [1.89, 9.991, 22.969], [1.895, 6.494, 22.97], [1.154, 5.34, 19.806], [4.161, 6.135, 20.951], [4.285, 1.248, 24.982], [9.118, 8.334, 18.754], [3.143, 6.493, 24.558], [1.134, 0.17, 19.029], [6.683, 4.117, 15.064], [8.882, 6.386, 21.184], [9.518, 2.293, 17.753], [10.035, 6.724, 19.506], [7.792, 5.078, 20.136], [0.481, 4.748, 23.455], [4.923, 8.069, 21.282], [1.847, 8.246, 24.927], [4.768, 0.383, 17.14], [2.801, 4.595, 20.955], [8.394, 9.993, 24.559], [7.097, 1.248, 24.937], [1.818, 9.831, 20.781], [6.386, 9.898, 19.437], [4.287, 4.74, 24.977], [0.48, 8.248, 23.452], [5.729, 8.245, 23.458], [5.599, 4.713, 21.436], [7.644, 7.296, 17.991], [0.612, 8.4, 21.382], [8.213, 4.509, 16.6], [8.625, 7.974, 11.454], [0.635, 5.133, 17.671], [4.055, 6.276, 13.572], [5.27, 9.471, 16.025], [7.135, 3.206, 18.514], [2.976, 4.24, 16.552], [7.767, 9.03, 13.785], [2.843, 2.497, 20.722], [9.266, 4.635, 12.47], [0.878, 0.815, 13.648], [7.67, 0.634, 14.171], [0.725, 1.081, 21.319], [5.67, 4.71, 16.848], [6.126, 1.283, 21.376], [4.855, 2.726, 17.511], [1.371, 4.633, 16.184], [5.24, 8.219, 17.25], [2.712, 7.796, 14.386], [5.322, 6.401, 19.264], [4.961, 3.032, 14.92], [6.939, 9.84, 16.105], [10.485, 5.057, 21.383], [2.21, 0.554, 12.109], [9.454, 0.142, 15.169], [3.396, 0.633, 21.039], [3.229, 9.324, 19.085], [9.883, 5.329, 10.529], [3.281, 9.33, 15.925], [0.681, 7.607, 11.448]]}, "structure_after_r2SCAN": {"cell_angstrom": [10.5, 10.5, 30.0], "elements": "O Si Si O O Si Si O O Si O O O O O O Si Si O O O O O Si O O O O O Si O O Si Si Si O O O O O Si O Si O O Si O Si O O O O O O Si Si Si O Si O Si O O O O O Si Si Si O O O O O Hf O O O O O Hf O Hf O Hf O O O O Hf O O O O O Hf O Hf Hf O Hf O O Hf Hf O O O O Hf O O Hf O O Hf Hf O Hf Hf O Hf Hf O O O Hf O O O O Hf O Hf O O Hf Hf O O O O O O O Tc O O O Ce O Ce Ce O O O Ce Tc O Ce O O O O O O O O Ce O O", "tags": "100010010110110111110011000011111010011100101100100110011100101100100111222212212121221211222221122221211212112212211212111111212112211222111111111111111111111111111111111", "positions_angstrom": [[9.983, 8.371, 16.961], [0.858, 0.258, 6.404], [0.683, 7.931, 6.056], [0.767, 7.976, 7.686], [9.452, 1.841, 13.032], [5.648, 7.048, 6.311], [1.409, 3.101, 6.469], [6.504, 5.706, 14.244], [6.904, 7.275, 5.258], [3.466, 1.095, 11.341], [10.096, 9.908, 12.341], [8.52, 2.298, 7.931], [4.282, 1.936, 12.486], [4.563, 0.034, 10.782], [2.857, 6.079, 7.776], [2.929, 1.868, 10.058], [2.299, 7.999, 11.044], [6.112, 0.016, 10.396], [1.023, 0.002, 16.292], [2.137, 9.028, 9.82], [10.346, 3.455, 6.211], [1.143, 9.414, 5.522], [2.604, 6.25, 19.64], [7.358, 8.462, 12.239], [4.306, 6.373, 5.655], [8.108, 4.556, 6.71], [7.948, 8.412, 7.343], [8.141, 2.042, 5.458], [2.932, 8.503, 12.425], [7.636, 2.605, 9.314], [7.258, 2.938, 13.289], [0.957, 5.888, 9.392], [8.627, 3.078, 12.381], [8.178, 8.204, 5.722], [5.495, 6.723, 13.534], [1.36, 10.481, 7.927], [1.685, 6.778, 5.528], [0.718, 3.454, 10.503], [6.368, 9.341, 9.335], [0.735, 8.687, 14.566], [8.206, 0.493, 6.012], [6.148, 6.028, 7.459], [4.308, 1.555, 14.077], [6.993, 0.261, 7.107], [5.312, 0.268, 14.351], [10.024, 8.748, 11.268], [1.627, 2.932, 8.056], [8.802, 3.104, 6.535], [10.082, 9.271, 9.72], [5.395, 8.51, 7.04], [6.852, 3.969, 8.961], [8.458, 2.935, 10.713], [3.101, 4.329, 9.702], [9.749, 0.4, 6.526], [2.838, 5.842, 6.182], [2.019, 3.116, 9.611], [-0.051, 9.382, 15.832], [1.36, 5.702, 15.067], [6.639, 9.308, 7.775], [1.596, 1.596, 5.836], [8.148, 2.627, 17.192], [2.412, 4.269, 5.896], [3.159, 6.778, 10.442], [6.658, 1.4, 9.779], [9.667, 7.594, 5.533], [8.064, 9.692, 5.017], [2.566, 5.781, 9.31], [0.899, 9.18, 8.777], [7.376, 5.182, 8.027], [6.15, 7.382, 12.19], [6.976, 10.002, 11.694], [8.482, 5.859, 8.993], [4.542, 6.042, 23.104], [4.212, 7.792, 24.915], [3.063, 9.542, 24.489], [7.02, 4.292, 24.869], [0.519, 3.037, 15.244], [9.465, 7.795, 24.912], [7.063, 9.546, 22.91], [2.96, 1.615, 18.083], [0.399, 0.792, 23.383], [2.818, 1.282, 14.622], [5.656, 4.292, 23.391], [7.291, 1.945, 15.964], [3.066, 2.542, 24.487], [1.768, 4.298, 24.865], [9.052, 9.848, 19.367], [7.069, 6.036, 22.908], [5.173, 8.06, 14.509], [7.559, 9.973, 20.787], [4.539, 2.542, 23.096], [4.538, 9.545, 23.105], [9.79, 6.046, 23.1], [1.767, 0.792, 24.855], [9.464, 4.298, 24.916], [6.669, 2.661, 20.617], [0.936, 2.824, 19.542], [8.319, 6.043, 24.492], [5.654, 0.795, 23.394], [9.462, 0.788, 24.911], [8.317, 2.544, 24.498], [8.144, 7.812, 20.699], [1.814, 2.546, 22.903], [10.138, 1.199, 19.469], [4.948, 8.097, 19.315], [7.069, 2.543, 22.911], [4.862, 2.65, 19.541], [9.79, 2.546, 23.107], [8.397, 1.456, 20.527], [2.554, -0.237, 17.531], [9.783, 9.543, 23.094], [7.023, 7.792, 24.861], [6.898, 5.178, 18.283], [1.814, 9.54, 22.902], [1.818, 6.042, 22.903], [1.106, 4.896, 19.749], [4.082, 5.681, 20.888], [4.208, 0.797, 24.915], [9.105, 7.938, 18.707], [3.066, 6.042, 24.49], [1.074, -0.234, 18.947], [6.655, 3.92, 15.048], [8.855, 5.978, 21.13], [9.463, 1.922, 17.69], [9.981, 6.278, 19.411], [7.745, 4.66, 20.106], [0.404, 4.297, 23.388], [4.791, 7.648, 21.227], [1.77, 7.794, 24.86], [4.745, 0.068, 17.028], [2.701, 4.19, 20.962], [8.317, 9.542, 24.491], [7.02, 0.797, 24.87], [1.732, 9.408, 20.72], [6.315, 9.447, 19.382], [4.21, 4.288, 24.91], [0.403, 7.796, 23.384], [5.652, 7.794, 23.391], [5.515, 4.263, 21.363], [7.609, 6.938, 17.934], [0.53, 7.944, 21.289], [8.175, 4.183, 16.603], [8.632, 7.879, 11.407], [0.607, 4.694, 17.577], [4.001, 6.135, 13.467], [5.265, 9.156, 16.012], [7.068, 2.795, 18.44], [2.923, 3.839, 16.402], [7.726, 8.844, 13.745], [2.819, 2.078, 20.706], [9.271, 4.542, 12.507], [0.848, 0.701, 13.665], [7.655, 0.475, 14.082], [0.642, 0.629, 21.246], [5.628, 4.426, 16.836], [6.052, 0.858, 21.292], [4.782, 2.451, 17.451], [1.325, 4.284, 16.064], [5.239, 7.876, 17.156], [2.61, 7.601, 14.302], [5.299, 6.01, 19.221], [4.965, 2.81, 14.9], [6.919, 9.558, 16.023], [10.422, 4.621, 21.314], [2.141, 0.524, 12.062], [9.401, -0.072, 15.125], [3.319, 0.178, 20.971], [3.185, 8.915, 18.954], [9.879, 5.25, 10.526], [3.244, 9.01, 15.882], [0.712, 7.592, 11.459]]}, "run_times": ["melt and quench of 2 cells with the learned potential PET-MAD, 64 runs (171 atoms): 2,659 to 7,281 s each on 4 vCPUs (AMD EPYC, Intel Xeon).", "r²SCAN relaxation, 127 runs (171 atoms): 703 to 15,956 s each on 16 vCPUs (AMD EPYC, Intel Xeon).", "HSE06 single point, 4 runs (171 atoms): 905 to 3,491 s each on 16 vCPUs (AMD EPYC, Intel Xeon).", "r²SCAN relaxation, with no result as it passed its time limit: 21,604 s on 16 vCPUs (AMD EPYC)."]}